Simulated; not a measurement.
{"conductor": "RuAl (CsCl type)", "boundary": "Σ5 (310)[001] symmetric tilt boundary", "disorientation_deg": 36.9, "guest": "Zn in place of Al", "series": ["The resistance that guests add to the Σ5 (310)[001] symmetric tilt boundary of RuAl (CsCl type)", "The resistance that Zn adds to conductors' grain boundaries"], "method": "Landauer transmission at zero bias between two semi-infinite perfect crystals, from plane-wave PAW DFT in our DFT code, in r²SCAN, PBEsol and LAK (the meta-GGA of Lebeda, Aschebrock and Kümmel), all on one structure. The junction's potential comes from a slab of 102 atoms, with about 15 Å or more of each crystal, k-points that span 38 Å or more, a Gaussian smearing of 0.1 eV and no search for lower electronic states. Each crystal's potential comes from a bulk run of its own. The plane waves fade out smoothly around 450 eV in r²SCAN, 360 eV in PBEsol and 570 eV in LAK. The conductance per area, G, is averaged over the electrons' energies at 300 K, with the atoms at rest, and is summed over 597 inequivalent k-points in r²SCAN, which the program refined. With G₁ and G₂ the perfect crystals' ballistic conductances, the specific resistance is 1/G − (1/G₁ + 1/G₂)/2, a formula that takes the arriving electrons' directions to be randomised. 1 fΩ m² is 10⁻¹⁵ Ω m². Those sizes and methods are of the cell with 3.55 guests per nm². The clean boundary has the same cutoffs, in its own repeat.", "structure_found_by": "The clean boundary is flat, ordered and at 0 K. 759 trials on interatomic potentials, ranked by the learned potential PET-MAD, proposed its forms, at the crystal's own composition. r²SCAN relaxed the best in a periodic bicrystal, whose boundaries are about 13 Å apart, and this is the lowest that ended soundly, or the simplest that ties with it. It was then set between two perfect crystals at r²SCAN's lattice, which were held at the offset of that bicrystal's grains, and r²SCAN relaxed the 18 Å between them again, in a slab with about 7 Å or more of each. At 1.18 guests per nm², a learned potential proposed the guest's sites, r²SCAN relaxed 6 of them, and the lowest sound one was taken. Each denser cell starts from that site in a smaller repeat, with no new search, so it needn't be the lowest form at its coverage, and whether it would form wasn't calculated. Every cell was relaxed as a bicrystal with guests at one of its two boundaries, whose grains could part and slide, and then between perfect crystals as the clean one was. The guests are an ordered array, and not a random one. The dilute guest had no moment over 0.1 μB, so no cell has spin.", "tests": "On 15 ordered grain boundaries in 11 conductors, 25 Å of each crystal in the slab changed the resistance by at most 0.5%. Relaxing a region about 10 Å thicker around each of those boundaries changed its resistance by at most 2%. As a second code, SIESTA with TBtrans repeated 200 of our smaller ordered boundaries in PBEsol, on the same structures and by the same formula. Of those, 95 had a guest, and 183 were drawn at random. It gave no result on 2 more. Our DFT code's whole resistance differed from SIESTA's by a median 1.3%, and by at most 20%. In seven null tests, in which the guest was the host's own atom in a shaken supercell, the resistance came within 1.5% of the clean boundary's, and our margin for a real change is twice that. Without the refined run, what the guests add in the main method moved by a median 0.2% of the clean boundary's resistance, and by at most 3%, in 51 cells of 19 cases. A null test at copper's coherent twin was then 3.6% off, so without that run the margin is 7% at a boundary that reflects under a tenth.", "lab_check": "We found no usable measurement of what a known amount of an impurity adds to a boundary's resistance. On elemental metals' clean boundaries this method missed its lab check, as in earlier studies, since real polycrystals resisted up to several times as much.", "the_dilute_site": {"about": "In r²SCAN, PBEsol and RPBE, on r²SCAN's structures, scaled to each method's lattice, at a fixed length and at 0 K. A negative energy favours the boundary over the guest's lowest such site in the bulk. In 20 tests, twice the area moved such an energy by about 0.04 eV on average (3 to 6% of the mean size), and by 0.2 eV at most. The lab check above isn't of these energies.", "sort": "in place of Al", "distance_from_the_boundary's_plane_A": 0.46, "segregation_energy_eV": {"r²SCAN": -0.69, "PBEsol": -0.67, "RPBE": -0.7}}, "by_coverage": [{"guests_per_nm2": 1.18, "guests'_spacing_along_their_rows_and_between_those_A": [8.9, 9.5], "doubts": ["Some of these results are doubtful; see the notes after them."], "results": {"r²SCAN": {"specific_resistance_fOhm_m2": 2.44, "conductance_per_fOhm_m2": 0.3119, "perfect_crystal's_ballistic_conductance_per_fOhm_m2": 1.31, "percent_of_channels_reflected": 76.1, "program's_estimate_of_the_k_sum's_error_in_the_conductance_percent": 0.6}, "PBEsol": {"specific_resistance_fOhm_m2": 2.28, "conductance_per_fOhm_m2": 0.329, "perfect_crystal's_ballistic_conductance_per_fOhm_m2": 1.31, "percent_of_channels_reflected": 74.9, "program's_estimate_of_the_k_sum's_error_in_the_conductance_percent": 0.7}, "LAK": {"specific_resistance_fOhm_m2": 2.63, "conductance_per_fOhm_m2": 0.2944, "perfect_crystal's_ballistic_conductance_per_fOhm_m2": 1.3, "percent_of_channels_reflected": 77.4, "program's_estimate_of_the_k_sum's_error_in_the_conductance_percent": 0.5}}, "clean_boundary's_specific_resistance_fOhm_m2": {"r²SCAN": 2.39, "PBEsol": 2.24, "LAK": 2.57}, "added_resistance_fOhm_m2": {"r²SCAN": 0.05, "PBEsol": 0.03, "LAK": 0.06}, "added_as_percent_of_the_clean": {"r²SCAN": 2, "PBEsol": 1, "LAK": 2}, "agreement": "The change is within our margin of 3% in every method.", "in_r²SCAN": {"guest's_neighbours_within_1.25_times_its_shortest_bonds_A": {"Al": [2.53, 2.65, 2.74, 2.95, 2.97, 2.97], "Ru": [2.54, 2.54, 2.67, 2.67]}, "widening_over_the_clean_boundary_A": 0.0, "grains'_slide_from_the_start_A": 0.03, "largest_change_in_a_distance_under_3.5_A_from_the_start_A": 0.02, "guest's_Bader_charge_e": 0.11}, "notes_on_the_results": {"doubts": ["In r²SCAN and PBEsol and LAK this cell or the clean one lacks the second, refined self-consistent run, so their difference is less sure.", "In the transmission's longer slab r²SCAN leaves a force of 0.12 eV/Å on a relaxed atom."]}}, {"guests_per_nm2": 3.55, "guests'_spacing_along_their_rows_and_between_those_A": [3.0, 9.4], "doubts": ["Some of these results are doubtful; see the notes after them."], "results": {"r²SCAN": {"specific_resistance_fOhm_m2": 2.55, "conductance_per_fOhm_m2": 0.3017, "perfect_crystal's_ballistic_conductance_per_fOhm_m2": 1.31, "percent_of_channels_reflected": 76.9, "program's_estimate_of_the_k_sum's_error_in_the_conductance_percent": 0.8}, "PBEsol": {"specific_resistance_fOhm_m2": 2.34, "conductance_per_fOhm_m2": 0.3221, "perfect_crystal's_ballistic_conductance_per_fOhm_m2": 1.31, "percent_of_channels_reflected": 75.5, "program's_estimate_of_the_k_sum's_error_in_the_conductance_percent": 0.8}, "LAK": {"specific_resistance_fOhm_m2": 2.79, "conductance_per_fOhm_m2": 0.2806, "perfect_crystal's_ballistic_conductance_per_fOhm_m2": 1.3, "percent_of_channels_reflected": 78.4, "program's_estimate_of_the_k_sum's_error_in_the_conductance_percent": 0.9}}, "clean_boundary's_specific_resistance_fOhm_m2": {"r²SCAN": 2.39, "PBEsol": 2.24, "LAK": 2.57}, "added_resistance_fOhm_m2": {"r²SCAN": 0.16, "PBEsol": 0.1, "LAK": 0.23}, "added_as_percent_of_the_clean": {"r²SCAN": 7, "PBEsol": 4, "LAK": 9}, "agreement": "All 3 methods with a value have it raise the resistance, by 4% to 9%.", "in_r²SCAN": {"guest's_neighbours_within_1.25_times_its_shortest_bonds_A": {"Ru": [2.54, 2.54, 2.67, 2.67], "Al": [2.56, 2.59, 2.72, 2.93], "Zn": [2.98, 2.98]}, "widening_over_the_clean_boundary_A": -0.01, "grains'_slide_from_the_start_A": 0.12, "largest_change_in_a_distance_under_3.5_A_from_the_start_A": 0.09, "guest's_Bader_charge_e": 0.1}, "notes_on_the_results": {"doubts": ["In r²SCAN and PBEsol and LAK this cell or the clean one lacks the second, refined self-consistent run, so their difference is less sure.", "In the transmission's longer slab r²SCAN leaves a force of 0.11 eV/Å on a relaxed atom."]}}], "the_boundary": {"about": "In r²SCAN, for the clean boundary in the periodic bicrystal. A bond joins unlike atoms within 3.23 Å. An atom is disturbed if its neighbours lie, as a root mean square, over a tenth of the shortest bond from their places in either grain.", "lattice_constants_A": [2.983, 2.983, 2.983], "energy_J_m2": 1.424, "excess_volume_A3_per_A2": 0.25, "repeat's_area_A2": 28.1, "the_boundary's_plane_is": "no mirror or glide plane", "disturbed_atoms_per_nm2": 42.6, "net_bonds_missing_per_nm2": 21.3, "shortest_distances_A": {"bicrystal": {"Al–Al": 2.65, "Al–Ru": 2.41, "Ru–Ru": 2.57}, "bulk": {"Al–Al": 2.98, "Al–Ru": 2.58, "Ru–Ru": 2.98}}}, "structure_at_3.55_guests_per_nm2": {"guest's_place_among_the_atoms_between_counted_from_0": 18, "repeat_in_the_plane_A": [[2.983, 0.0, 0.0], [0.0, 9.4332, 0.0]], "lower_crystal": {"fills_the_heights_below_A": 3.13, "vectors_A": [[2.983, 0.0, 0.0], [0.0, 9.4332, 0.0], [0.0, -2.83, 0.9433]], "atoms_A": [["Ru", -1.491, 6.698, 4.545], ["Al", 0.001, 5.755, 6.432]]}, "atoms_between_A": [["Al", 0.001, 4.807, 3.605], ["Ru", 1.492, 0.093, 3.598], ["Al", 0.001, 1.98, 4.546], ["Ru", 1.492, 6.705, 4.528], ["Al", 0.001, 8.583, 5.5], ["Ru", 1.492, 3.863, 5.501], ["Al", 0.001, 5.789, 6.389], ["Ru", 1.492, 1.04, 6.436], ["Al", 0.001, 2.888, 7.401], ["Ru", 1.492, 7.644, 7.392], ["Ru", 1.493, 4.833, 8.241], ["Al", 0.001, 0.123, 8.318], ["Al", 0.001, 6.616, 9.309], ["Ru", 1.492, 1.986, 9.37], ["Al", 0.001, 3.952, 9.992], ["Ru", 1.492, 8.484, 10.149], ["Al", 0.001, 0.792, 11.06], ["Ru", 1.493, 5.583, 11.321], ["Zn", 0.001, 7.685, 12.038], ["Ru", 0.001, 2.975, 12.198], ["Ru", 1.493, 0.923, 13.179], ["Al", 0.001, 5.457, 13.362], ["Ru", 1.493, 3.64, 14.185], ["Al", 0.001, 8.576, 14.438], ["Ru", 1.493, 6.594, 15.049], ["Al", 0.001, 1.825, 15.172], ["Al", 0.001, 4.738, 16.122], ["Ru", 1.493, 0.016, 16.179], ["Ru", 1.493, 2.85, 17.026], ["Al", 0.001, 7.526, 17.031], ["Ru", 1.493, 5.682, 17.99], ["Al", 0.001, 0.99, 18.036], ["Al", 0.001, 3.792, 18.925], ["Ru", 1.493, 8.504, 18.93], ["Al", 0.001, 6.619, 19.884], ["Ru", 1.493, 1.916, 19.897], ["Al", 0.001, 0.019, 20.821], ["Ru", 1.493, 4.734, 20.828]], "upper_crystal": {"fills_the_heights_above_A": 21.298, "vectors_A": [[-2.983, 0.0, 0.0], [0.0, -9.4332, 0.0], [0.0, 2.83, 0.9433]], "atoms_A": [["Ru", 1.493, 2.853, 17.054], ["Al", 0.001, 3.796, 18.94]]}}, "run_times": ["r²SCAN relaxation between two leads, in our DFT code (66 atoms): 15 s on one H200.", "r²SCAN relaxation of a bicrystal and its third vector, in our DFT code (156 atoms): 299 s on 32 vCPUs (AMD EPYC 9755).", "r²SCAN relaxation of a bicrystal and its third vector, in our DFT code (156 atoms): 15 s on one H200.", "r²SCAN relaxation between two leads, in our DFT code, 2 runs (66 to 198 atoms): 50 to 140 s each on 32 vCPUs (AMD EPYC, Intel Xeon).", "r²SCAN transmission in our DFT code, 2 runs (102 to 306 atoms): 42 to 173 s each on one H100.", "PBEsol transmission in our DFT code (306 atoms): 150 s on one H100.", "LAK transmission in our DFT code (306 atoms): 210 s on one H100.", "PBEsol transmission in our DFT code, 2 runs (102 atoms): 696 to 2,205 s each on 32 vCPUs (Intel Xeon).", "LAK transmission in our DFT code, 2 runs (102 atoms): 956 to 1,128 s each on 32 vCPUs (Intel Xeon).", "r²SCAN relaxation of a bicrystal and its third vector, in our DFT code, 2 runs (52 atoms): 48 to 87 s each on 16 vCPUs (AMD EPYC, AMD EPYC 9755).", "r²SCAN transmission in our DFT code (102 atoms): 1,293 s on 32 vCPUs (AMD EPYC 9755)."]}